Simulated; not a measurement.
{"formula": "KTaO3", "space_group": "Pm-3m", "property": "the electronic and static permittivities, Born charges and optical vibrations at Γ", "method": {"name": "the dielectric response, starting from the crystal as relaxed in PBEsol", "program": "our DFT code", "run_in": "PBEsol", "as_run": ["Our DFT code calculated the response to a field and the vibrations at Γ by perturbation theory in PBEsol, for the relaxed crystal."], "by_quantity": ["birefringence: PBEsol, of the electrons alone, at long wavelengths; in size", "refractive index: PBEsol, of the electrons alone, at long wavelengths"], "in_general": "Perturbation theory gives the electronic permittivity and, except in most magnets, the Born charges. Where it can't take the ground state's functional, another stands in. Harmonic vibrations give the ions' part. Against measurements, r²SCAN's electronic permittivity was typically 5% off (HSE06's 2%), at worst 31% high or 66% low, and the top frequency 3%. Across 120 crystals, r²SCAN's static permittivity was typically 4% off below 20, and 21% above. Our DFT code gives the electrons' response and force constants. A repeat uses VASP. Our own scripts take slopes where runs give only forces or Berry phases, impose symmetry and sum rules, find the modes, and apply Gonze and Lee's formulas."}, "notes": ["Our DFT code calculated the response to a field and the vibrations at Γ by perturbation theory in PBEsol, for the relaxed crystal."], "caution": "Some of these results are doubtful; see the notes after them.", "structure": {"cell": {"a": 3.985}, "sites": [["K", "1a", 0, 0, 0], ["Ta", "1b", 0.5, 0.5, 0.5], ["O", "3c", 0, 0.5, 0.5]], "relaxed_in": "PBEsol", "starting_structure": "a measured one from the Crystallography Open Database"}, "values": {"electronic_permittivity": 5.46, "static_permittivity": null, "refractive_index": 2.336, "birefringence": 0, "lowest_optical_vibration_at_Γ_in_cm⁻¹": 55, "highest_vibration_at_Γ_without_the_longitudinal_shift_in_cm⁻¹": 527, "highest_vibration_at_Γ_with_the_longitudinal_shift_in_cm⁻¹": 789}, "notes_on_the_results": {"notes": ["Electronic permittivity ε∞, with the ions held: 5.46. Well below the gap and above the vibrations, the mean gives a refractive index of 2.336.", "Born charges in e, as means over directions: K +1.15, Ta +8.73, O −3.29 (principal values −6.54, −1.67 and −1.67).", "The static permittivity is too unsure to count as a result. It rests on a polar vibration so soft, at 55 cm⁻¹, that a small error in the forces would change it by more than a fifth. As calculated, the static permittivity would be 563. The polar vibrations' mean frequency, weighted by what each adds and taken over inverse squares, is only roughly 56 cm⁻¹.", "Optical vibrations at Γ, without the longitudinal shift, in cm⁻¹: 55* (×3), 179* (×3), 255 (×3), 527* (×3). Those marked * are infrared-active. The lowest one's kinetic energy is 70% O and 27% Ta, and the highest one's 100% O. With the field that a long polar wave brings, the highest frequency in any direction is 789 cm⁻¹, and that vibration's kinetic energy is 92% O."], "on_the_method": {"caveats": ["The static permittivity is too unsure to count as a result. It rests on a polar vibration so soft, at 55 cm⁻¹, that a small error in the forces would change it by more than a fifth."]}}, "run_times": {"this_calculation": ["Our DFT code, PBEsol DFPT Γ-point phonons, permittivity and Born charges with their ground state (5 atoms, 256 k-points, 256-point k-mesh for the field's response in a reduced basis): 84 s on 4 vCPUs (Intel Xeon)."]}}